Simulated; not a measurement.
{"formula": "La3AlTiSe7", "space_group": "P6_3", "property": "refractive index and optical absorption", "method": {"name": "r²SCAN+rVV10 by independent particles, moved to HSE06's gap, without excitons, local fields, phonons or spin–orbit coupling", "program": "dft", "known_error": "We have no test on magnets, and in our tests on 54 other crystals with direct gaps over 1.2 eV, it missed the refractive index measured below the gap by 3% on average."}, "notes": ["HSE06 can hold up moments and open a false gap in a compound that is really a metal, as many with one d electron or a mixed valence are.", "The onsets share the error of HSE06's gap. In our tests on 44 magnetic insulators of 3d metals, HSE06 missed the measured gap, mostly an edge of absorption, by 0.7 eV on average, and was usually too wide.", "Coordinates of k are in the reciprocal axes of the conventional cell.", "The remaining notes are on the crystal's structure and ground state.", "r²SCAN+rVV10 can choose the wrong magnetic order, or give one to a crystal that really has none."], "caution": "Some of these results are doubtful; see the notes after them.", "structure": {"cell": {"a": 10.405, "c": 6.571}, "sites": [["La", "6c", 0.1603, 0.3776, 0], ["Al", "2b", "1/3", "2/3", 0.419], ["Ti", "2a", 0, 0, 0.3238], ["Se", "2b", "1/3", "2/3", 0.7788], ["Se", "6c", 0.0897, 0.5639, 0.2805], ["Se", "6c", 0.1016, 0.2351, 0.5757]], "relaxed_in": "r²SCAN+rVV10", "starting_structure": "a guess, made by putting other elements into another crystal's structure, and relaxing or resizing it with learned potentials"}, "values": {"refractive_index_at_long_wavelengths": 2.85, "electronic_permittivity": 8.13, "refractive_index_at_589_nm": 2.65, "refractive_index_at_589_nm_by_polarisation": {"across c": 2.87, "along c": 2.15}, "birefringence_at_long_wavelengths": 0.566, "birefringence_at_589_nm": 0.754, "abbe_number": null, "onset_of_direct_absorption_at_1_per_μm_eV": 1.34, "onset_above_band_gap_eV": 0.03, "onset_of_direct_absorption_at_10_per_μm_eV": 1.34, "direct_absorption_at_589_nm_per_μm": 0.33, "efficiency_of_an_ideal_solar_cell_0.5_μm_thick_by_direct_absorption_percent": 26.4}, "ground_state": {"method": "r²SCAN+rVV10", "program": "dft", "energy_above_hull_meV_per_atom": 0, "magnetic_order": "ferromagnetic", "kind_of_order_is_decided_in_this_method": false}, "notes_on_the_results": {"notes": ["Every transition is moved up by 1.01 eV, which makes the least direct gap 1.34 eV, as in HSE06. The band gap in HSE06 is 1.31 eV, and without phonons nothing is absorbed between the two.", "The transition across r²SCAN+rVV10's least direct gap, at a point near k = (0.22, 0.19, 0.35), is weak: its Kane energy 2|p|²/m is 0.35 eV, as a mean over polarisations (0.00 across c and 1.0 along c). The first transition at that point whose mean Kane energy is 1 eV or more lies 2.85 eV higher. But absorption is strong just above that gap, so the transition across the least direct gap doesn't describe the edge.", "Some polarisation reaches 1 per μm at 1.34 eV, and at 1.44 eV all of them do, a spread of 0.10 eV. By axis, it is first reached at 1.42 eV across c and 1.34 eV along c.", "Up to 8 eV, the mean ε₂, smoothed by 0.1 eV, has peaks of 8.6 at 1.4 eV, 2.9 at 3.0 eV, 10 at 5.4 eV and 10 at 6.7 eV.", "Light of 589 nm lies above the direct gap, so the index there is the real part of a complex one, which we haven't tested and which can change fast with the wavelength. The mean index rises by 0.5760 from 656 to 486 nm, for an Abbe number of 2.9, which doesn't count, since the crystal absorbs at or near those wavelengths.", "Sunlight (AM1.5G) offers 35.7 mA/cm² above the band gap of 1.31 eV, of which a film 500 nm thick on a mirror, with no reflection at its front, absorbs 28.5. With only the radiative loss of a perfect absorber with that gap, a film's efficiency would be 26.4%. That is as uncertain as the absorption near the edge.", "The shift exceeds the gap that it corrects, so the strength of the absorption near the edge is uncertain. Where that absorption is strong, the index is uncertain too, even at long wavelengths. In a magnet one shift for all transitions is crude, and those within an ion's own shell, which colour many such crystals, are missing. Its magnetic order, with its orbitals, has less symmetry than the given structure, and so adds to any difference between polarisations. Domains, or warmth, would average that part out. r²SCAN+rVV10 misplaces the f levels of La, so the transitions from or to them are unreliable.", "The order of its spins splits polarisations that the given structure makes alike, so the spread of the onsets is unsure, and the birefringence may owe something to that order.", "The remaining notes are on the crystal's structure and ground state.", "The crystal's relaxation began in space group P3 with 24 atoms in the primitive cell, and ended within 0.03 Å of the higher symmetry of space group P6_3.", "The magnetic order is undecided, since the lowest states are too close to rank with confidence.", "A distortion to a lower symmetry strains the crystal by up to 0.5% and shifts atoms by up to 0.05 Å, which is averaged out in the structure that is given.", "Calculated moments can open a gap as narrow as this crystal's in one that is really a metal, as r²SCAN's do in TaSe₂, though a real gap may also be wider."]}, "run_times": {"this_property": ["HSE06 single point with band energies (24 atoms, 12 k-points, bands at 9 k-points, spin-polarised): 2.5 min on 32 vCPUs (AMD EPYC).", "r²SCAN+rVV10 single point with independent-particle optics (24 atoms, 72 k-points, 36-point k-mesh for the optics, 356 bands, k·p interpolation between the k-points, spin-polarised): 4.4 min on 16 vCPUs (AMD EPYC).", "r²SCAN+rVV10 single point with independent-particle optics (24 atoms, 72 k-points, 1 k-point for the optics, 113 empty bands, spin-polarised): 3.9 min on 16 vCPUs (AMD EPYC).", "Together these used 3.6 vCPU-hours."]}}